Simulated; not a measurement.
{"formula": "CaSnAs", "space_group": "P4/nmm", "property": "electric field gradients and quadrupole couplings", "method": {"name": "r²SCAN+rVV10", "program": "dft", "known_error": "In our tests on 74 crystals, 83 quadrupole couplings of various elements lay typically 10% from the measured ones, and within 25% four times in five, though small ones can be far off."}, "notes": ["The gradients are for atoms at rest. Vzz is the tensor's principal value of largest size. A coupling is the size of eQVzz/h, for the isotope's tabulated quadrupole moment Q (Stone, IAEA, INDC(NDS)-0833, 2021).", "Spin–orbit coupling is left out, which can move the gradients at and beside Sn. In our tests it moved some heavy elements' by next to nothing, and Bi's in Bi₂Se₃ by over half."], "caution": "Some of these results are doubtful; see the notes after them.", "values": {"sites": {"Ca": {"Vzz_1e21_V_per_m2": 3.72, "asymmetry": 0.0, "isotope": "43Ca", "quadrupole_coupling_size_MHz": 3.67, "highest_NQR_line_MHz": 0.786}, "Sn": {"Vzz_1e21_V_per_m2": -13.1, "asymmetry": 0.0}, "As": {"Vzz_1e21_V_per_m2": 18.7, "asymmetry": 0.0, "Vzz_axis": "along c (towards a neighbouring Sn)", "isotope": "75As", "quadrupole_coupling_size_MHz": 140, "highest_NQR_line_MHz": 70.2}}}, "structure": {"origin_choice": 2, "cell": {"a": 4.235, "c": 8.944}, "sites": [["Ca", "2c", 0.25, 0.25, 0.1628], ["Sn", "2c", 0.25, 0.25, 0.5456], ["As", "2c", 0.25, 0.25, 0.8313]], "relaxed_in": "r²SCAN+rVV10", "starting_structure": "a calculated one, made by putting other elements into a structure from the Materials Project or the Crystallography Open Database and relaxing it with the learned potential PET-OMat"}, "ground_state": {"method": "r²SCAN+rVV10", "program": "dft", "energy_above_hull_meV_per_atom": 0, "magnetic_order": "none"}, "notes_on_the_results": {"notes": ["By Löwdin's projections, As's p orbital along the axis of Vzz holds 1.12 electrons, and the two across it 1.48 each on average. These counts move charge from anions to cations, so they compare only between sites with like neighbours, and to about 0.03 electron. In our tests such counts followed large changes of a gradient, but not always those of about 10%.", "At Ca and Sn, a coarser mesh of k-points may change the gradient by up to a quarter, or by 0.04 × 10²¹ V/m² where it is small."]}, "run_times": {"this_property": ["r²SCAN+rVV10 single point with electric field gradients (6 atoms, 2,400 k-points): 12 s on 16 vCPUs (AMD EPYC).", "r²SCAN+rVV10 single point with electric field gradients (6 atoms, 1,152 k-points): 17 s on 4 vCPUs (AMD EPYC).", "r²SCAN+rVV10 single point (6 atoms, 576 k-points): 21 s on 4 vCPUs (AMD EPYC).", "Together these used 5.7 vCPU-minutes."]}}